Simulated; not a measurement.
{"formula": "Sr2Zr7O16", "space_group": "R-3", "property": "thermal expansion", "method": {"name": "the quasi-harmonic approximation to first order (Grüneisen's relation), by finite displacements in r²SCAN", "program": "The DFT code for the forces and stresses, with our own scripts for the phonons and their sums", "known_error": "In our test of r²SCAN on 31 insulators without moments, mostly simple and all bonded in three dimensions, the mean coefficient near 300 K was typically 9% from the measured one, and nine in ten were within 20%, while the seven whose axes were compared, all uniaxial, were typically 1 × 10⁻⁶/K off along an axis and 4 at worst, which a crystal that expands more may exceed."}, "notes": ["The phonons are frozen waves at one special wavevector, in a supercell of 50 atoms, with the crystal pulled and pushed by up to 0.8%.", "The modes and the stiffness are kept as at 0 K, so above 300 K a real crystal's coefficient usually rises further than these do.", "The full quasi-harmonic approximation, which lets the crystal soften as it swells and here, as a simplification, takes each frequency as a straight line in the strain, tends to overshoot in insulators.", "The listed modes are at the volume of 0 K, and their Grüneisen parameters are for pressure from all sides. A single mode's is less sure than a group's, above all at a low frequency.", "Left out are defects, melting and other changes of phase, and any anharmonicity beyond the modes' shift with strain.", "A mean coefficient is over the directions, and at one temperature unless a range is named. The bulk moduli are Reuss's bound. Those at 0 and 300 K are the static lattice's at those temperatures' volumes, so they have only the softening that comes from swelling. The modes are grouped by frequency, and their Grüneisen parameters are weighted by heat capacity. Those, the thermal pressures and any compliances are at the volume of 0 K with zero-point motion, and the mean coefficient is the thermal pressure over three times the modulus there.", "Wavevectors q are in the reciprocal axes of the conventional cell.", "The remaining notes are on the crystal's structure and ground state.", "The gap in r²SCAN is typically 20 to 30% too narrow, by our tests."], "structure": {"cell": {"a": 6.417, "c": 26.833}, "sites": [["Sr", "6c", 0, 0, 0.3335], ["Zr", "3a", 0, 0, 0], ["Zr", "18f", 0.0015, 0.3715, 0.885], ["O", "6c", 0, 0, 0.2367], ["O", "6c", 0, 0, 0.4283], ["O", "18f", 0.0057, 0.2802, 0.9577], ["O", "18f", 0.0135, 0.2898, 0.1367]], "relaxed_in": "r²SCAN", "starting_structure": "a calculated one from the Materials Project"}, "values": {"mean_linear_expansion_at_300_K_1e-6_per_K": 7.4, "expansion_by_axis_at_300_K_1e-6_per_K": {"a": 7.4, "b": 7.4, "c": 7.4}, "thermal_pressure_by_axis_at_300_K_MPa_per_K": {"a": 4.0, "b": 4.0, "c": 4.2}, "compliances_at_0_K_per_TPa": {"S11 + S12": 3.07, "S13": -1.18, "S33": 4.04}, "mean_linear_expansion_by_temperature_1e-6_per_K": {"100 K": 3.2, "200 K": 6.0, "300 K": 7.4, "400 K": 8.1, "500 K": 8.5, "700 K": 8.9, "1000 K": 9.1, "1300 K": 9.2}, "mean_linear_expansion_from_300_to_1000_K_1e-6_per_K": 8.6, "fully_quasi_harmonic_expansion_at_300_K_1e-6_per_K": 7.7, "mean_gruneisen_parameter_at_300_K": 1.62, "mean_frequency_by_third_of_the_modes_cm-1": {"lowest": 161, "middle": 322, "highest": 561}, "gruneisen_parameter_by_third_of_the_modes": {"lowest": 1.9, "middle": 1.5, "highest": 1.4}, "part_of_mean_expansion_by_third_of_the_modes_1e-6_per_K": {"lowest": 3.6, "middle": 2.3, "highest": 1.5}, "thermal_pressure_at_300_K_MPa_per_K": 4.1, "zero_point_swelling_percent_of_volume": 0.65, "volume_at_300_K_Å3_per_atom": 12.89, "density_at_300_K_g_per_cm3": 5.51, "static_bulk_modulus_GPa": 187, "bulk_modulus_at_0_K_GPa": 182, "bulk_modulus_at_300_K_GPa": 180, "heat_capacity_at_constant_pressure_at_300_K_J_per_K_mol_atoms": 19.7, "specific_heat_at_300_K_J_per_g_K": 0.459, "calculated_wavevectors": [{"at": "q = (1/2, 0, 1/2)", "modes_as_cm-1_and_gruneisen_parameter": [[100, 0.6], [106, 1.9], [108, 2.1], [111, 1.4], [115, 1.9], [125, 1.8], [127, 2.7], [128, 1.6], [138, 2.5], [139, 1.6], [146, 3.2], [146, 2.0], [153, 2.4], [163, 2.1], [172, 1.79], [177, 1.76], [183, 1.66], [187, 2.14], [192, 1.65], [199, 1.27], [211, 1.93], [218, 1.83], [220, 2.02], [227, 2.15], [231, 1.64], [237, 1.61], [251, 0.79], [262, 1.57], [263, 1.2], [271, 1.7], [277, 1.33], [286, 1.54], [291, 1.33], [307, 1.51], [308, 1.71], [311, 1.26], [311, 1.75], [322, 1.27], [324, 1.81], [331, 1.56], [337, 1.44], [341, 1.65], [351, 1.17], [355, 1.58], [358, 1.45], [376, 1.44], [386, 1.39], [395, 1.56], [403, 1.57], [403, 1.25], [419, 1.06], [430, 1.37], [439, 1.83], [460, 1.38], [465, 1.0], [469, 1.56], [476, 1.09], [498, 1.18], [510, 1.59], [522, 1.8], [523, 1.36], [529, 1.72], [535, 1.68], [547, 1.5], [551, 1.46], [580, 1.42], [582, 1.36], [593, 1.35], [656, 1.11], [678, 1.09], [690, 1.24], [693, 1.18], [697, 1.24], [716, 1.27], [756, 1.25]]}]}, "ground_state": {"method": "r²SCAN", "program": "dft", "energy_above_hull_meV_per_atom": 0, "magnetic_order": "none"}, "notes_on_the_results": {"notes": ["As a check, another set that samples the zone more coarsely (one special wavevector, in a supercell of 50 atoms) gives a mean coefficient of 7.3 × 10⁻⁶/K and a mean Grüneisen parameter of 1.59, both at 300 K. Along an axis the two sets' coefficients differ by up to 0.1 × 10⁻⁶/K. Both sets were chosen by the learned potentials PET-OMAD and PET-MAD, which give 8.0 and 7.3 × 10⁻⁶/K for the mean coefficient at 300 K, on structures that the potentials relaxed and DFT didn't.", "In the coarser set of wavevectors, the Grüneisen parameters of the groups of modes differ by up to 0.08, and their mean frequencies by up to 3%.", "No mode at these wavevectors has a negative Grüneisen parameter.", "In DFT the crystal has no imaginary mode at the wavevectors that were calculated for these numbers, near the volume that zero-point motion gives it. It is stable throughout the zone in the learned potentials PET-OMAD, PET-MAD and PET-OMat, on structures that the potentials relaxed and DFT didn't.", "A separate calculation of its harmonic spectrum, by frozen waves, found no imaginary mode at its own wavevectors."]}, "run_times": {"this_property": ["The learned potential PET-OMAD, relaxation, and quasi-harmonic phonons in supercells (25-atom unit cell): 5.5 min on 4 vCPUs (AMD EPYC).", "The learned potential PET-MAD, relaxation, and quasi-harmonic phonons in supercells (25-atom unit cell): 8.4 min on 4 vCPUs (AMD EPYC).", "The learned potential PET-OMat, relaxation, and quasi-harmonic phonons in supercells (25-atom unit cell): 5.5 min on 4 vCPUs (AMD EPYC).", "r²SCAN single point, 34 runs (25 atoms, 81 k-points): 8 to 12 s each on 4 vCPUs (AMD EPYC), summing to 5.2 min.", "r²SCAN single point, 208 runs (50 atoms): from 9 s (16 k-points) to 54 s (18 k-points) on 16 vCPUs, summing to 68 min.", "Together these used 20 vCPU-hours."]}}